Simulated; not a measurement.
{"title": "B(CH₃)₃(g) → B(CH₃)₂* + CH₃*, at two neighbouring top atoms (bare C and bare C) on otherwise H-covered diamond(111)", "sort": "dissociative adsorption", "process": "epitaxy on diamond from the vapour, or its doping, pretreatment or contamination", "equation": "B(CH₃)₃(g) → B(CH₃)₂* + CH₃*", "surface": "H-covered diamond(111): unreconstructed. Each dangling bond bears H, except at the reacting site. The site is two neighbouring top atoms (C and C), which are bare. What it costs to uncover a site isn't counted. In the equation, * marks a group on the surface.", "molecules": ["trimethylborane"], "series": [{"series": "dissociative adsorption, as the reaction changes (crystal: diamond; face: (111); cover of the other sites: H; at two neighbouring top atoms (bare C and bare C))", "what_changes": "the reaction", "here": "B(CH₃)₃(g) → B(CH₃)₂* + CH₃*"}, {"series": "dissociative adsorption, as the face changes (reaction: B(CH₃)₃(g) → B(CH₃)₂* + CH₃*; crystal: diamond; cover of the other sites: H)", "what_changes": "the face", "here": "(111), at two neighbouring top atoms (bare C and bare C)"}], "method": {"slab": "The slab has 6 atomic layers, and was built at the bulk's r²SCAN+rVV10 lattice constants. Its lowest two layers are held, as is the underside's ending of H. The top's reconstruction and cover were chosen, and weren't tested against others. For this record DFT relaxed all but the 48 held atoms of the slab's 126 (C₉₆H₃₀), in a periodic cell of 10.06 by 10.06 Å at 120° (0.88 nm²) that is 22.5 Å high.", "dft": "Plane-wave PAW DFT in our DFT code, with a cutoff of 510 eV (around which the plane waves fade out), a 2×2 mesh of k-points shifted from Γ by 0.5 and 0.5 of a step, Gaussian smearing of 0.02 eV and a dipole correction. Each gas is one molecule in a box, at the same cutoff. Structures were converged on r²SCAN+rVV10's own forces, to 0.03 eV/Å unless a doubt says otherwise, by our optimiser, in which a learned potential only chooses the next point. Each energy is then a single point with a search for lower electronic states, magnetic ones included. The values in HSE06-D3(BJ), rev-vdW-DF2, RPBE and ωB97M-V are such single points on r²SCAN+rVV10's structures, and not those methods' own minima or saddles. RPBE has no dispersion term, so can put a state that dispersion binds, as it does a large adsorbed molecule, far too high.", "search": "Paths were searched with the potential PET-MAD (PET-MAD-S 1.6, learned from r²SCAN without spin), with D3(BJ) added. From 2 choices of reacting atoms it relaxed 102 poses with the bonds half made, tried to climb from 8 of them to saddles, and drove the bonds from 10 other starts, and found 8 paths, repeats included. 2 of the lowest paths were then tried in DFT. The record gives one that runs downhill from the gas if there is one, and otherwise the lowest, preferring those without side reactions. Each saddle has a negative curvature in DFT, and was followed down on both sides. A lower path, or another reaction altogether, may exist. Any barrier between the gas and the path's start wasn't searched for in DFT.", "zero_point_terms": "They are harmonic, from the vibrations of 20 atoms at and around the reacting bonds, with all the others held. Each is for r²SCAN+rVV10's own states, and needn't suit a method whose value is between others."}, "known_errors": ["This sort of step missed our check against measurements. Against 3 measured activation energies of hydrides' and HCl's sticking on Si(001) and Ge(001), with zero-point terms added and the lowest of our mechanisms for each, r²SCAN+rVV10 was off by 0.33 eV on average (98% of their mean size), and too low in each. On the same structures the error was 0.26 eV (77%) in HSE06-D3(BJ), 0.21 eV (62%) in rev-vdW-DF2, 0.19 eV (57%) in RPBE. An apparent activation energy of sticking is only a rough measure of the saddle's energy from the gas.", "In 94 random steps of this kind, a second search with two to four times the tries found a path more than 0.1 eV lower, or one with no barrier, in 6, where barriers averaged 1.0 eV. Six slower ones hadn't ended, and neither search can find a mechanism that wasn't among its routes.", "On our structures, mostly of non-metals, VASP's single points repeated 133 of r²SCAN+rVV10's barriers to 0.008 eV on average (1% of their mean size), and 159 reaction energies to 0.012 eV (1%). A finer k-mesh moved such values by under 0.01 eV on average (under 1%), and by 0.17 eV at most.", "Energies are electronic ones, extrapolated to no smearing, with no zero-point, thermal or entropy terms and no spin–orbit coupling. They hold for this slab and coverage, and the slab's size wasn't varied for this case."], "doubts": ["Some of these results are doubtful; see the notes after them."], "reacting_bonds": {"site_and_mechanism": "B(CH₃)₂ goes to a surface C atom and CH₃ to the other", "bonds_to_form": ["B127–C1", "C128–C6"], "bonds_to_break": ["B127–C128"]}, "outcome": "One saddle was found on the path.", "values": [{"quantity": "barrier", "definition": "The energy of the saddle less that of the path's start.", "eV": {"r²SCAN+rVV10": 0.43, "HSE06-D3(BJ)": 0.39, "rev-vdW-DF2": 0.41, "RPBE": 0.48, "ωB97M-V": 0.28}, "agreement": "The slab's 4 methods with dispersion span 0.15 eV, or 35% of r²SCAN+rVV10's value.", "zero_point_term_to_add_eV": {"r²SCAN+rVV10": 0.0}}, {"quantity": "saddle's energy from the gas", "definition": "The energy of the saddle less that of the reactants apart. It's negative where the saddle lies below the gas's level.", "eV": {"r²SCAN+rVV10": 0.02, "HSE06-D3(BJ)": -0.05, "rev-vdW-DF2": -0.33, "RPBE": 1.24, "ωB97M-V": -0.37}, "agreement": "The slab's 4 methods with dispersion lie on both sides of zero, and span 0.39 eV.", "zero_point_term_to_add_eV": {"r²SCAN+rVV10": 0.07}}, {"quantity": "reverse barrier", "definition": "The energy of the saddle less that of the path's end.", "eV": {"r²SCAN+rVV10": 2.27, "HSE06-D3(BJ)": 2.46, "rev-vdW-DF2": 2.13, "RPBE": 2.0, "ωB97M-V": 2.59}, "agreement": "The slab's 4 methods with dispersion span 0.46 eV, or 20% of r²SCAN+rVV10's value.", "zero_point_term_to_add_eV": {"r²SCAN+rVV10": -0.15}}, {"quantity": "largest rise", "definition": "Each method's own largest rise from one state to a later one, between the reactants and the products, among the states that it calculated. In r²SCAN+rVV10 it's from the path's start to the saddle.", "eV": {"r²SCAN+rVV10": 0.43, "HSE06-D3(BJ)": 0.39, "rev-vdW-DF2": 0.41, "RPBE": 1.24, "ωB97M-V": 0.28}, "agreement": "The slab's 4 methods with dispersion span 0.15 eV, or 35% of r²SCAN+rVV10's value.", "zero_point_term_to_add_eV": {"r²SCAN+rVV10": 0.0}}, {"quantity": "adsorption energy", "definition": "The energy of the path's start less that of the reactants apart. It's negative where the gas binds, before it reacts. Only places near the reacting sites were searched.", "eV": {"r²SCAN+rVV10": -0.42, "HSE06-D3(BJ)": -0.44, "rev-vdW-DF2": -0.74, "RPBE": 0.76, "ωB97M-V": -0.65}, "agreement": "The slab's 4 methods with dispersion agree on the sign, and span 0.32 eV, or 76% of r²SCAN+rVV10's value. RPBE, without dispersion, has the opposite sign to r²SCAN+rVV10.", "zero_point_term_to_add_eV": {"r²SCAN+rVV10": 0.07}}, {"quantity": "reaction energy", "definition": "The energy of the path's end less that of the reactants apart. It's negative where the step releases energy. The product is the minimum in which this path ends, and may not be the lowest.", "eV": {"r²SCAN+rVV10": -2.25, "HSE06-D3(BJ)": -2.51, "rev-vdW-DF2": -2.46, "RPBE": -0.76, "ωB97M-V": -2.96}, "agreement": "The slab's 4 methods with dispersion agree on the sign, and span 0.71 eV, or 32% of r²SCAN+rVV10's value. RPBE, without dispersion, has the same sign as r²SCAN+rVV10.", "zero_point_term_to_add_eV": {"r²SCAN+rVV10": 0.22}}], "rate_constants": {"about": "log₁₀ of rates in s⁻¹ over one saddle at one site, by harmonic transition-state theory. Each takes its method's energies, and r²SCAN+rVV10's quantum vibrations of the atoms that the zero-point terms cover, with those under 50 cm⁻¹ raised to that. The spread is that of the methods with dispersion. It isn't the whole error, since tunnelling, other paths, anharmonic motion and the other atoms' entropy are left out. None is given where a barrier is too low for the theory, or from a molecule that the method binds by under 3kT. They haven't been checked against measurements, and aren't rates of growth or etching.", "tables": [{"of": "From the gas over the saddle. It's for a free site and an ideal gas at 1 Torr, and holds while adsorbed molecules mostly desorb again. None is given where they would mostly fill the site.", "rates": [{"celsius": 700, "log10_per_second": {"r²SCAN+rVV10": -1.5, "HSE06-D3(BJ)": -1.2, "rev-vdW-DF2": 0.3, "RPBE": -7.8, "ωB97M-V": 0.5}, "spread_in_decades": 2.0}, {"celsius": 900, "log10_per_second": {"r²SCAN+rVV10": -1.3, "HSE06-D3(BJ)": -1.0, "rev-vdW-DF2": 0.2, "RPBE": -6.6, "ωB97M-V": 0.3}, "spread_in_decades": 1.6}, {"celsius": 1100, "log10_per_second": {"r²SCAN+rVV10": -1.2, "HSE06-D3(BJ)": -1.0, "rev-vdW-DF2": 0.1, "RPBE": -5.7, "ωB97M-V": 0.2}, "spread_in_decades": 1.4}]}, {"of": "From the path's start over the saddle. The molecule can desorb instead, so this doesn't rank gases by how readily they react.", "rates": [{"celsius": 700, "log10_per_second": {"r²SCAN+rVV10": 11.3, "HSE06-D3(BJ)": 11.6, "rev-vdW-DF2": 11.4, "RPBE": null, "ωB97M-V": 12.1}, "spread_in_decades": 0.8}, {"celsius": 900, "log10_per_second": {"r²SCAN+rVV10": 11.7, "HSE06-D3(BJ)": 11.9, "rev-vdW-DF2": 11.8, "RPBE": null, "ωB97M-V": 12.4}, "spread_in_decades": 0.7}, {"celsius": 1100, "log10_per_second": {"r²SCAN+rVV10": null, "HSE06-D3(BJ)": 12.2, "rev-vdW-DF2": 12.1, "RPBE": null, "ωB97M-V": null}}]}, {"of": "Backwards from the path's end over the saddle.", "rates": [{"celsius": 700, "log10_per_second": {"r²SCAN+rVV10": 2.6, "HSE06-D3(BJ)": 1.6, "rev-vdW-DF2": 3.3, "RPBE": 4.0, "ωB97M-V": 1.0}, "spread_in_decades": 2.3}, {"celsius": 900, "log10_per_second": {"r²SCAN+rVV10": 4.5, "HSE06-D3(BJ)": 3.7, "rev-vdW-DF2": 5.2, "RPBE": 5.7, "ωB97M-V": 3.2}, "spread_in_decades": 2.0}, {"celsius": 1100, "log10_per_second": {"r²SCAN+rVV10": 5.9, "HSE06-D3(BJ)": 5.2, "rev-vdW-DF2": 6.5, "RPBE": 6.9, "ωB97M-V": 4.8}, "spread_in_decades": 1.7}]}]}, "states": {"about": "All of these are r²SCAN+rVV10's, unless a key names another method. An atom's number is its place in the cell, and a bonded neighbour is any atom within about 1.3 times the sum of the covalent radii, which at a saddle can be a mere contact. Energies count from the surface before the step, with any arriving gas far away. An imaginary wavenumber is from DFT's curvature along a direction that the optimiser's model gave, so its size is a lower limit. Atoms' moments are Hirshfeld's. A slab's gap and edges are those of the whole thin slab at its k-points, surface states and underside included, so they aren't the material's own. Those points omit Γ, so they can overstate even the slab's gap, and serve only to compare states. Where a molecule has no bound empty level, its LUMO is a state of its box. The dipole is the whole cell's, and is positive where its positive end is on top.", "in_order": [{"state": "the surface before the step", "is": "a minimum", "bonded_neighbours_Å": {"C1": "C17 1.50, C29 1.50, C18 1.50", "C6": "C22 1.50, C23 1.50, C18 1.50"}, "bader_charges_e": {"C1": -0.09, "C6": -0.09}, "moments_muB": {"cell": 2.0, "C1": 0.6, "C6": 0.6}, "gap_eV": {"r²SCAN+rVV10": 2.11, "HSE06-D3(BJ)": 2.77}, "band_edges_from_the_vacuum_eV": {"r²SCAN+rVV10": {"highest_filled": -3.97, "lowest_empty": -1.86}, "HSE06-D3(BJ)": {"highest_filled": -4.32, "lowest_empty": -1.55}}, "dipole_e_Å": -0.19}, {"state": "the arriving gas", "is": "a molecule of BC₃H₉", "lengths_Å": {"B127–C128": 1.57}, "bonded_neighbours_Å": {"B127": "C136 1.57, C132 1.57, C128 1.57", "C128": "H130 1.09, H131 1.09, H129 1.10, B127 1.57"}, "bader_charges_e": {"B127": 2.08, "C128": -0.67}, "homo_lumo_gap_eV": {"r²SCAN+rVV10": 6.68, "HSE06-D3(BJ)": 7.56}}, {"state": "the path's start", "is": "a minimum", "energy_eV": -0.42, "lengths_Å": {"B127–C1": 1.82, "C128–C6": 2.46, "B127–C128": 1.63}, "bonded_neighbours_Å": {"C1": "C18 1.55, C17 1.55, C29 1.56, B127 1.82", "C6": "H131 1.31, C18 1.49, C23 1.50, C22 1.51", "B127": "C128 1.63, C136 1.66, C132 1.66, C1 1.82", "C128": "H129 1.09, H130 1.10, H131 1.24, B127 1.63"}, "bader_charges_e": {"C1": -0.37, "C6": -0.04, "B127": 1.86, "C128": -0.49, "sum over the atoms from the gas": 0.07}, "gap_eV": {"r²SCAN+rVV10": 1.41, "HSE06-D3(BJ)": 2.21}, "dipole_e_Å": -0.48, "other_bonds_since_the_reactants": "C6–H131 formed"}, {"state": "the saddle", "is": "a saddle", "energy_eV": 0.02, "lengths_Å": {"B127–C1": 1.75, "C128–C6": 2.2, "B127–C128": 1.8}, "angles_deg": {"C128–B127–C1": 106, "B127–C128–C6": 93}, "imaginary_wavenumber_per_cm": 459, "bonded_neighbours_Å": {"C1": "C18 1.54, C17 1.55, C29 1.56, B127 1.75", "C6": "C18 1.48, C22 1.50, C23 1.50", "B127": "C136 1.65, C132 1.65, C1 1.75, C128 1.80", "C128": "H130 1.09, H129 1.10, H131 1.11, B127 1.80"}, "bader_charges_e": {"C1": -0.42, "C6": 0.0, "B127": 1.86, "C128": -0.49, "sum over the atoms from the gas": 0.06}, "gap_eV": {"r²SCAN+rVV10": 1.79, "HSE06-D3(BJ)": 2.62}, "dipole_e_Å": -0.5}, {"state": "the path's end", "is": "a minimum", "energy_eV": -2.25, "lengths_Å": {"B127–C1": 1.67, "C128–C6": 1.53, "B127–C128": 2.65}, "bonded_neighbours_Å": {"C1": "C17 1.56, C29 1.56, C18 1.57, B127 1.67", "C6": "C128 1.53, C18 1.55, C23 1.55, C22 1.55", "B127": "C136 1.60, C132 1.61, C1 1.67", "C128": "H130 1.09, H131 1.09, H129 1.09, C6 1.53"}, "bader_charges_e": {"C1": -0.59, "C6": 0.03, "B127": 1.93, "C128": 0.01, "sum over the atoms from the gas": 0.53}, "gap_eV": {"r²SCAN+rVV10": 2.9, "HSE06-D3(BJ)": 3.65}, "dipole_e_Å": 0.0}]}, "structures": {"about": "Positions in Å of the reacting groups and the atoms that hold them, with the vacuum along +z. The slab is periodic in its plane, so two bonded atoms may be printed a cell apart. The minima and saddles are r²SCAN+rVV10's.", "the path's start": "C1 1.26 0.73 11.81; C6 2.52 2.90 11.56; C17 0.01 1.45 11.23; C18 2.51 1.44 11.23; C22 1.25 3.63 11.20; C23 3.78 3.63 11.21; C29 1.26 -0.71 11.24; B127 1.37 0.92 13.62; C128 2.14 2.32 13.92; H129 1.56 3.16 14.32; H130 3.12 2.30 14.40; H131 2.50 2.87 12.87; C132 -0.03 1.04 14.50; H133 -0.74 1.84 14.24; H134 -0.60 0.10 14.51; H135 0.25 1.22 15.54; C136 2.20 -0.22 14.49; H137 2.20 0.12 15.54; H138 1.70 -1.20 14.51; H139 3.25 -0.41 14.24", "the saddle": "C1 1.27 0.75 11.80; C6 2.50 2.88 11.56; C17 0.01 1.45 11.23; C18 2.51 1.44 11.22; C22 1.25 3.63 11.21; C23 3.77 3.62 11.23; C29 1.26 -0.71 11.24; B127 1.42 1.01 13.53; C128 2.36 2.54 13.72; H129 1.79 2.74 14.64; H130 3.39 2.35 14.00; H131 2.34 3.59 13.37; C132 0.06 1.15 14.45; H133 -0.69 1.91 14.20; H134 -0.48 0.19 14.50; H135 0.36 1.35 15.48; C136 2.29 -0.02 14.47; H137 2.37 0.42 15.47; H138 1.76 -0.97 14.61; H139 3.32 -0.29 14.19", "the path's end": "C1 1.25 0.72 11.81; C6 2.52 2.91 11.75; C17 0.00 1.45 11.23; C18 2.52 1.45 11.24; C22 1.26 3.63 11.21; C23 3.78 3.63 11.21; C29 1.26 -0.73 11.22; B127 1.22 0.64 13.47; C128 2.53 2.93 13.28; H129 1.61 2.51 13.70; H130 3.37 2.39 13.71; H131 2.56 3.94 13.70; C132 0.01 1.04 14.45; H133 -0.72 1.79 14.15; H134 -0.56 0.12 14.64; H135 0.40 1.34 15.43; C136 2.29 -0.06 14.44; H137 2.46 0.59 15.31; H138 1.80 -0.95 14.85; H139 3.27 -0.38 14.09"}, "notes_on_the_results": {"doubts": ["The total spin changes between the reactants apart and the path's start. The crossing between the spin states wasn't calculated, and may lie higher or slow the step.", "The single point of the surface before the step has a force of 0.12 eV/Å, where the run that made its structure had 0.01.", "The program warned of the electronic state or energy of the surface before the step (changed order)."]}, "run_times": ["relaxations with the learned potential PET-MAD and D3(BJ) (126 atoms): 56 s on 8 vCPUs (AMD EPYC).", "r²SCAN+rVV10 relaxation in our DFT code, with the learned potential PET-MAD choosing the steps, 7 runs (126 to 139 atoms): 59 to 266 s each on 16 vCPUs (AMD EPYC, Intel Xeon 6975P-C, Intel Xeon Platinum 8259CL).", "r²SCAN+rVV10 single point in our DFT code, with a search for lower electronic states, 10 runs (126 to 139 atoms): 64 to 321 s each on 16 vCPUs (AMD EPYC, AMD EPYC 9755, Intel Xeon).", "search for the step's paths with the learned potential PET-MAD and D3(BJ) (139 atoms): 3,090 s on 16 vCPUs (AMD EPYC).", "r²SCAN+rVV10 relaxation of a molecule in our DFT code, with the learned potential PET-MAD choosing the steps (13 atoms): 23 s on 8 vCPUs (AMD EPYC).", "r²SCAN+rVV10 single point of a molecule in our DFT code, with a search for lower electronic states (13 atoms): 23 s on 8 vCPUs (AMD EPYC).", "r²SCAN+rVV10 search for saddles and their ends in our DFT code, with the learned potential PET-MAD choosing the steps (139 atoms): 1,052 s on 16 vCPUs (AMD EPYC).", "rev-vdW-DF2 single point of a molecule in our DFT code, with a search for lower electronic states (13 atoms): 14 s on 8 vCPUs (AMD EPYC).", "RPBE single point of a molecule in our DFT code, with a search for lower electronic states (13 atoms): 8 s on 8 vCPUs (AMD EPYC).", "HSE06-D3(BJ) single point of a molecule in our DFT code, with a search for lower electronic states (13 atoms): 18 s on 8 vCPUs (AMD EPYC).", "ωB97M-V single point of a molecule in our DFT code, with a search for lower electronic states (13 atoms): 80 s on 8 vCPUs (AMD EPYC).", "rev-vdW-DF2 single point in our DFT code, with a search for lower electronic states (126 atoms): 77 s on 16 vCPUs (AMD EPYC).", "RPBE single point in our DFT code, with a search for lower electronic states (126 atoms): 71 s on 16 vCPUs (AMD EPYC).", "HSE06-D3(BJ) single point in our DFT code, with a search for lower electronic states (126 atoms): 399 s on 16 vCPUs (Intel Xeon).", "ωB97M-V single point in our DFT code, with a search for lower electronic states (126 atoms): 2,846 s on 16 vCPUs (Intel Xeon).", "rev-vdW-DF2 single points on 3 structures in our DFT code, with a search for lower electronic states (139 atoms): 206 s on 16 vCPUs (Intel Xeon).", "RPBE single points on 3 structures in our DFT code, with a search for lower electronic states (139 atoms): 249 s on 16 vCPUs (Intel Xeon).", "HSE06-D3(BJ) single points on 3 structures in our DFT code, with a search for lower electronic states (139 atoms): 48 s on one H100.", "ωB97M-V single points on 3 structures in our DFT code, with a search for lower electronic states (139 atoms): 81 s on one H100.", "r²SCAN+rVV10 force constants by finite differences in our DFT code, 4 runs (126 to 139 atoms): 760 to 1,246 s each on 16 vCPUs (AMD EPYC, AMD EPYC 9755, Intel Xeon).", "r²SCAN+rVV10 force constants by finite differences in our DFT code (13 atoms): 212 s on 8 vCPUs (AMD EPYC)."]}